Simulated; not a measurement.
{"film": "phosphosilicate glass with one P to eight Si", "guest": "Zn", "charge": "0", "method": "Plane-wave PAW DFT in our DFT code, at Γ, in fixed periodic cells with one added atom of the guest. Many starts were proposed by a learned potential, and r²SCAN found every structure here, with a cutoff of 330 eV, coarse grids and a held total spin. Energies are single points at those structures, with a free spin and the program's search for lower electronic states, in r²SCAN, r²SCAN+rVV10 and PBEsol at 570 eV, and in HSE06 and DD-PBE0 at 510 eV. (The cutoffs are smooth, and the program's warnings quote their upper ends, 10% higher.) Another method may prefer another site, spin or path than r²SCAN's. DD-PBE0 is PBE0 with 1/ε∞ of exact exchange, here 0.46. A full shell with a wide gap was tested for a magnetic state only in r²SCAN. There is no spin–orbit coupling, and no thermal or zero-point term. A cell's highest filled and lowest empty Kohn–Sham levels are given where they lie at the guest, shifted for its images, which can put them outside the gap.", "cells": "The film is modelled by 5 periodic cells, with no surface, which were chosen from 12 for a low energy and a wide gap. Each was built from chosen groups, with no dangling bond, by Wooten, Winer and Weaire's bond switching on our own rough springs, at a chosen 2.2 g/cm³, so its chemistry is assumed, and a deposited film has more defects. The learned potential PET-MAD-S 1.6 then relaxed each, with or without a brief anneal, and kept whichever of 50 or more local disturbances lowered it, and r²SCAN+rVV10 relaxed it to zero stress. This record uses 3 of them.", "check_against_measurements": "This film and charge haven't been checked. In the method's main check, which it missed, singly charged ions' barriers in SiO₂ and As₂Se₃ were about a quarter too low. Six looser comparisons were from 56% too low to 31% too high, and four disputed or doubtful measurements were missed by factors of 2 to 9.", "known_errors": "Cells' barriers scatter by a median 21% of their mean. A missed chain leaves a barrier too high, and a missed site too low. Searched twice as hard from another seed, 11 barriers under 2.8 eV moved by a mean of 7% (37% at worst). Higher ones are usually too high: 11 moved by a mean of 12% (39% at worst), mostly downwards. The RPA, at r²SCAN's structures, differed from 113 full shells' barriers by a mean of 4%, and VASP's r²SCAN from 14 barriers by 1%. In cells four times as large, 9 barriers at charge +1 moved by a mean of 1.4%, and 3 other saddles weren't found again. Real films have rarer and deeper traps, and other defects, than a few small cells do.", "film_alone": {"atoms_in_a_cell": {"Si": 32, "P": 4, "O": 74}, "density_g_per_cm3": 2.31, "r²SCAN_permittivity_at_Γ_as_a_median_of_three_cells": {"static": 4.0, "optical": 2.19}, "gap_at_Γ_eV": {"r²SCAN": 6.0, "r²SCAN+rVV10": 5.88, "PBEsol": 5.3, "HSE06": 7.1, "DD-PBE0": 10.04}}, "definitions": "A cell's barrier is the highest top on the lowest chain of hops found that takes the guest from its lowest site to a site at least 10 Å away, and counts from the lowest site. The search, in r²SCAN, pulled the guest from the low sites in many directions, ran elastic bands between some of them, converged the saddles that mattered, and relaxed to both sides of each. The other methods were run only at the first site and r²SCAN's one or two highest tops, so they can miss their own highest. It's that atom's own barrier, with no field and no other defect. The charge is the whole cell's, and the barrier has no correction for its images. The film's strain energy is that of its atoms as they stand, with the guest taken away, over the untouched film. Its lasting change compares the last site with the first, each emptied and relaxed. Two of the film's atoms count as bonded up to 0.33 Å over their covalent radii's sum, unless both are Si, Ge, B or P and they share two or more N, O or C neighbours. A bond is listed as broken or made only if their distance also changes by over 0.5 Å, and a metal's contacts with metals, Si or Ge aren't listed.", "this_charge's_mean_energy_over_the_stablest_at_mid-gap_eV": {"r²SCAN": 0.0, "HSE06": 0.0}, "mean_barrier_eV": {"r²SCAN": 1.78, "r²SCAN+rVV10": 1.77, "PBEsol": 1.57, "HSE06": 1.95, "DD-PBE0": 2.18}, "methods_spread_percent_of_r²SCAN's": 34, "methods_agree_on_the_cells'_order": true, "rates": {"about": "log₁₀ of the rate a second of such a move, from each method's mean barrier, with an assumed prefactor of 10¹³ a second, no field, and the film and the charge unchanged. An error of 0.2 eV is 1.5 powers of ten at 400 °C.", "100 °C": {"r²SCAN": -11.0, "r²SCAN+rVV10": -10.9, "PBEsol": -8.2, "HSE06": -13.3, "DD-PBE0": -16.4, "r²SCAN's_slowest_and_fastest_cells": [-18.7, 3.2]}, "400 °C": {"r²SCAN": -0.3, "r²SCAN+rVV10": -0.3, "PBEsol": 1.2, "HSE06": -1.6, "DD-PBE0": -3.3, "r²SCAN's_slowest_and_fastest_cells": [-4.6, 7.6]}}, "by_cell": {"cell 1": {"search": "4 paths that a learned potential proposed, 594 pulls (87 of them drawing together atoms of the film that had lost a bond) and 16 bands met 215 sites and 52 converged saddles, in 23,669 force calls, of which the last 7,816 gained little or nothing.", "barrier_eV": {"r²SCAN": 2.27, "r²SCAN+rVV10": 2.28, "PBEsol": 2.11, "HSE06": 2.41, "DD-PBE0": 2.72}, "r²SCAN": {"lowest_site": {"film's_bonds_changed": {"broken": {"P–O": 1}, "made": {"Si–O": 1}}, "neighbours_Å": "O 1.91, O 1.92, O 1.95, O 2.15", "guest's_Bader_charge_e": 1.41, "cell's_moment_μB": 0, "highest_filled_level": {"over_the_film's_valence_edge_eV": 1.24, "share_on_the_guest": 0.04}, "film's_strain_energy_eV": 7.26, "atoms_within_3.6_Å_of_the_guest_xyz": "O 0.50 -1.04 1.52; O 0.78 -1.03 -1.43; O -1.89 -0.35 -0.34; O 1.54 1.49 0.18; P 1.98 -1.03 1.80; O -0.47 2.81 1.00; O 2.90 -0.43 0.76; P -2.40 -1.19 -1.46; P 0.31 -2.43 -1.84; Si 3.05 0.89 -0.53; Si 1.08 3.03 0.53; O 0.00 -3.23 -0.42; O -1.40 -2.16 -2.13"}, "highest_top": {"distance_from_the_lowest_site_Å": 4.0, "film's_bonds_changed_since_then": {"broken": {"Si–O": 1}, "made": {"P–O": 1}}, "neighbours_Å": "O 2.00, P 2.31, O 2.32", "guest's_Bader_charge_e": 0.89, "cell's_moment_μB": 0, "lowest_empty_level": {"over_the_film's_valence_edge_eV": 5.38, "share_on_the_guest": 0.26}, "film's_strain_energy_eV": 4.28, "atoms_within_3.6_Å_of_the_guest_xyz": "O -1.37 -0.87 -1.17; P 0.26 1.30 1.89; O 1.53 -0.73 -1.59; O 0.24 -0.51 2.45; O -2.26 1.76 0.21; O 0.64 2.60 1.26; P -1.73 -0.23 -2.47; O -0.64 -2.73 1.40; O -1.30 1.46 2.49; Si 2.55 -1.72 -0.76; O -0.58 2.67 -1.72; O 1.65 -2.79 0.03; Si -0.80 -1.69 2.66; O -0.41 0.10 -3.25; Si 1.17 -0.40 -3.17; Si -2.10 2.36 -1.28; O 3.30 -0.80 0.32; O -2.51 1.10 -2.27"}, "hops": [{"top_eV": 1.61, "neighbours_at_the_top_Å": "O 1.77, O 1.94, O 1.95", "next_site_eV": 1.05, "neighbours_there_Å": "O 1.87, O 1.93, O 2.01, O 2.23", "guest_moves_Å": 3.7, "film's_largest_move_Å": 2.3, "lesser_sites_passed": 7}, {"top_eV": 1.93, "next_site_eV": 1.64, "neighbours_there_Å": "O 1.89, O 1.92, O 2.05, O 2.31", "guest_moves_Å": 1.3, "film's_largest_move_Å": 2.4, "lesser_sites_passed": 1}, {"top_eV": 1.91, "neighbours_at_the_top_Å": "O 1.86, O 1.91, O 1.96, O 2.38", "next_site_eV": 0.96, "neighbours_there_Å": "O 1.86, O 2.03, P 2.38", "guest_moves_Å": 0.9, "film's_largest_move_Å": 2.6}, {"top_eV": 2.27, "neighbours_at_the_top_Å": "O 2.00, P 2.31, O 2.32", "next_site_eV": 0.96, "neighbours_there_Å": "O 2.35", "guest_moves_Å": 4.3, "film's_largest_move_Å": 1.8, "lesser_sites_passed": 2}, {"top_eV": 2.09, "neighbours_at_the_top_Å": "O 2.31", "next_site_eV": 0.9, "neighbours_there_Å": "none (the nearest is O at 2.69)", "guest_moves_Å": 5.1, "film's_largest_move_Å": 0.4}], "film's_bonds_changed_at_the_end": {"broken": {"Si–O": 1}, "made": {"P–O": 1}}, "lasting_change_in_the_film_eV": -0.15}}, "cell 2": {"search": "82 pulls and 4 bands met 40 sites and 4 converged saddles, in 1,719 force calls, until nothing was left to try.", "barrier_eV": {"r²SCAN": 0.72, "r²SCAN+rVV10": 0.69, "PBEsol": 0.54, "HSE06": 0.9, "DD-PBE0": 0.91}, "r²SCAN": {"lowest_site": {"film's_bonds_changed": "none", "neighbours_Å": "none (the nearest is O at 3.26)", "guest's_Bader_charge_e": 0.09, "cell's_moment_μB": 0, "highest_filled_level": {"over_the_film's_valence_edge_eV": 1.97, "share_on_the_guest": 0.83}, "film's_strain_energy_eV": 0.0, "atoms_within_3.6_Å_of_the_guest_xyz": "O -2.99 1.31 0.09; O 2.33 1.34 2.08; O 3.11 0.05 -1.40"}, "highest_top": {"distance_from_the_lowest_site_Å": 5.8, "film's_bonds_changed_since_then": "none", "neighbours_Å": "none (the nearest is O at 2.55)", "guest's_Bader_charge_e": 0.13, "cell's_moment_μB": 0, "highest_filled_level": {"over_the_film's_valence_edge_eV": 2.71, "share_on_the_guest": 0.68}, "film's_strain_energy_eV": 0.17}, "hops": [{"top_eV": 0.3, "neighbours_at_the_top_Å": "none (the nearest is O at 2.79)", "next_site_eV": 0.13, "neighbours_there_Å": "none (the nearest is O at 3.06)", "guest_moves_Å": 5.0, "film's_largest_move_Å": 0.1}, {"top_eV": 0.72, "neighbours_at_the_top_Å": "none (the nearest is O at 2.55)", "next_site_eV": 0.12, "neighbours_there_Å": "none (the nearest is O at 3.09)", "guest_moves_Å": 7.1, "film's_largest_move_Å": 0.1, "lesser_sites_passed": 1}], "film's_bonds_changed_at_the_end": "none", "lasting_change_in_the_film_eV": 0.0}}, "cell 3": {"search": "4 paths that a learned potential proposed, 183 pulls (31 of them drawing together atoms of the film that had lost a bond) and 11 bands met 96 sites and 23 converged saddles, in 9,063 force calls, of which the last 4,071 gained little or nothing.", "barrier_eV": {"r²SCAN+rVV10": 2.32, "PBEsol": 2.06, "HSE06": 2.56, "DD-PBE0": 2.91}, "r²SCAN": {"lowest_site": {"film's_bonds_changed": {"broken": {"P–O": 1}}, "neighbours_Å": "O 1.76, O 1.79", "guest's_Bader_charge_e": 1.32, "cell's_moment_μB": 0, "highest_filled_level": {"over_the_film's_valence_edge_eV": 1.21, "share_on_the_guest": 0.03}, "film's_strain_energy_eV": 6.2, "atoms_within_3.6_Å_of_the_guest_xyz": "O 1.26 1.11 -0.53; O -1.39 -0.98 0.57; O 0.20 -2.44 -0.55; P -1.42 -2.44 -0.04; Si 1.65 2.01 -1.78; O -0.04 2.56 1.88; O -2.06 -2.16 -1.51; O 2.11 1.06 2.39; O 0.13 -0.12 3.52"}, "highest_top": {"distance_from_the_lowest_site_Å": 2.5, "film's_bonds_changed_since_then": {"made": {"P–O": 1}}, "neighbours_Å": "O 2.16, O 2.16, P 2.31", "guest's_Bader_charge_e": 0.72, "cell's_moment_μB": 0, "highest_filled_level": {"over_the_film's_valence_edge_eV": 2.35, "share_on_the_guest": 0.34}, "lowest_empty_level": {"over_the_film's_valence_edge_eV": 5.1, "share_on_the_guest": 0.31}, "film's_strain_energy_eV": 3.29, "atoms_within_3.6_Å_of_the_guest_xyz": "O -2.15 0.04 -0.17; O 0.53 -1.87 -0.93; P 2.09 -0.99 -0.02; O -1.48 -1.15 2.03; O -1.26 0.71 -2.56; O 0.09 2.58 -1.42; O 2.51 -0.90 1.40; O 2.82 -0.04 -1.13; Si -2.76 -0.55 1.27; Si -2.51 0.02 -1.81"}, "hops": [{"top_eV": 0.45, "neighbours_at_the_top_Å": "O 1.75, O 1.81, O 2.31", "next_site_eV": 0.21, "neighbours_there_Å": "O 1.76, O 1.83, O 2.44, O 2.45", "guest_moves_Å": 0.9, "film's_largest_move_Å": 1.9}, {"top_eV": 1.85, "neighbours_at_the_top_Å": "O 1.85, O 1.88, O 2.03, P 2.41", "next_site_eV": 0.79, "neighbours_there_Å": "O 1.87, O 1.92, P 2.22", "guest_moves_Å": 2.1, "film's_largest_move_Å": 2.7, "lesser_sites_passed": 4}, {"top_eV": 0.99, "neighbours_at_the_top_Å": "O 1.82, P 2.23", "next_site_eV": 0.65, "neighbours_there_Å": "O 1.80, O 2.11, P 2.24", "guest_moves_Å": 2.2, "film's_largest_move_Å": 1.8, "lesser_sites_passed": 2}, {"neighbours_at_the_top_Å": "O 2.16, O 2.16, P 2.31", "next_site_eV": 0.84, "neighbours_there_Å": "O 2.46", "guest_moves_Å": 2.3, "film's_largest_move_Å": 1.7}, {"top_eV": 1.57, "neighbours_at_the_top_Å": "O 2.44", "next_site_eV": 0.29, "neighbours_there_Å": "none (the nearest is O at 3.20)", "guest_moves_Å": 5.6, "film's_largest_move_Å": 0.5}, {"top_eV": 1.58, "neighbours_at_the_top_Å": "none (the nearest is O at 2.55)", "next_site_eV": 0.94, "neighbours_there_Å": "O 2.42", "guest_moves_Å": 5.2, "film's_largest_move_Å": 0.2}], "film's_bonds_changed_at_the_end": {"made": {"P–O": 1}}, "lasting_change_in_the_film_eV": 0.0}}}, "run_times": ["further relaxations at one charge, in r²SCAN at the searches' cutoff, in our DFT code, 3 runs (111 atoms): 1,107 to 3,034 s each on 8 vCPUs (AMD EPYC 9755, Intel Xeon).", "a stretch of the search for hops, in r²SCAN at the searches' cutoff, in our DFT code, 8 runs (111 atoms): 4 to 9,037 s each on 16 vCPUs (AMD EPYC, AMD EPYC 9755, Intel Xeon).", "searches for saddles and their ends with a learned potential, and not DFT, 4 runs (111 atoms): 254 to 659 s each on one shared H100.", "saddles from proposed paths, in r²SCAN at the searches' cutoff, in our DFT code, 2 runs (111 atoms): 1,242 to 1,491 s each on 8 vCPUs (Intel Xeon).", "a stretch of the search for hops, in r²SCAN at the searches' cutoff, in our DFT code (111 atoms): 1,254 s on one H100.", "bands that could complete a lower chain, in r²SCAN at the searches' cutoff, in our DFT code, 2 runs (111 atoms): 36 to 82 s each on one H100.", "single points in r²SCAN, with the search for lower states, in our DFT code, 9 runs (110 to 111 atoms): 142 to 874 s each on 8 vCPUs (AMD EPYC, Intel Xeon).", "single points in r²SCAN, then r²SCAN+rVV10, then PBEsol, with the search for lower states, in our DFT code, 7 runs (111 atoms): 89 to 230 s each on 8 vCPUs (AMD EPYC, Intel Xeon).", "single points in HSE06, then DD-PBE0, with the search for lower states, in our DFT code, 3 runs (111 atoms): 163 to 422 s each on 16 vCPUs (AMD EPYC, Intel Xeon).", "single points in HSE06, then DD-PBE0, with the search for lower states, in our DFT code, 4 runs (111 atoms): 15 to 19 s each on one H100.", "relaxations of the film with the guest taken out, in r²SCAN at the searches' cutoff, in our DFT code, 3 runs (110 atoms): 182 to 541 s each on 4 vCPUs (Intel Xeon)."]}